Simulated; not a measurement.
{"formula": "ZrO2", "space_group": "Fm-3m", "property": "relaxed structure and ground state", "method": {"name": "optB88-vdW", "program": "VASP 6.6.1", "in_general": "The crystal is relaxed with density functional theory in VASP, a plane-wave PAW code, using optB88-vdW, a nonlocal van der Waals functional, with spin. DFT starts from a learned potential's guess (PET-MAD or PET-OMat) where that lies near the starting structure, and from the starting structure too where the guess goes far. A few collinear magnetic orders are tried wherever a moment survives, and the relaxation keeps the starting symmetry unless such an order lowers it. All this is at 0 K, for perfectly ordered crystals, without zero-point energy, spin–orbit coupling or a Hubbard U. VASP gives the energies, forces and stresses, and our own optimiser moves the atoms and the cell, with the stress corrected for the finite cutoff.", "caveats": ["Pure ZrO₂ is cubic only when very hot. Cubic crystals measured at room temperature usually hold Y or Ca, with O vacancies. This is the pure oxide."]}, "values": {"volume_Å3_per_atom": 11.11, "density_g_per_cm3": 6.14, "formation_energy_eV_per_atom": -3.686, "band_gap_eV": 3.36, "least_direct_gap_eV": 3.77, "magnetic_order": "none"}, "structure": {"cell": {"a": 5.109}, "sites": [["Zr", "4a", 0, 0, 0], ["O", "8c", 0.25, 0.25, 0.25]], "relaxed_in": "optB88-vdW", "starting_structure": "a measured one from the Crystallography Open Database", "before_relaxation": {"space_group": "Fm-3m", "cell": {"a": 5.09}, "sites": [["Zr", "4a", 0, 0, 0], ["O", "8c", 0.25, 0.25, 0.25]]}}, "measured": ["Measured at an unlisted temperature: a = 5.090 Å (Katz, Journal of the American Ceramic Society 54, 531, 1971; COD 1521753). The relaxed volume is 1.1% larger."], "notes_on_the_results": {"notes": ["Relaxed ZrO₂: space group Fm-3m, 3 atoms in the primitive cell, 11.11 Å³ per atom, 6.14 g/cm³", "Neighbours: Zr has 8 O at 2.21 Å [ZrO₈ cube]. O has 4 Zr at 2.21 Å. The shortest Zr–Zr distance is 3.61 Å.", "Formation energy: −3.686 eV per atom, from hcp Zr (space group P6_3/mmc) and O₂ molecules.", "Magnetism: no moments survive from a start with parallel spins.", "Band gap (optB88-vdW): 3.36 eV, indirect, from X to Γ. The least direct gap is 3.77 eV, at X."]}, "run_times": {"this_calculation": ["VASP, optB88-vdW single point, 2 runs (3 atoms): 18 s (5×5×5 k-mesh, spin-polarised, light settings) and 20 s (8×8×8 k-mesh) on 16 vCPUs.", "The learned potential PET-OMat, finite-difference Hessian to precondition DFT's relaxation (3 atoms): 7 s on 4 vCPUs (AMD EPYC).", "VASP, optB88-vdW relaxation (3 atoms, 5×5×5 k-mesh, 3 steps): 20 s on 16 vCPUs (Intel Xeon).", "VASP, optB88-vdW single point with band energies (3 atoms, 7×7×7 k-mesh, bands at 77 k-points): 21 s on 16 vCPUs (AMD EPYC).", "Together these used 22 vCPU-minutes."]}}